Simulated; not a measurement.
{"formula": "Pt3CuZn4", "space_group": "I4/mmm", "property": "plasma frequency and Fermi velocity", "method": {"name": "r²SCAN", "program": "The DFT code and BoltzTraP2 26.3.1", "known_error": "In our tests on 28 metals, its plasma frequencies missed the measured ones by 13% in the median and were mostly too high, most of all in the magnets Fe and FeSn, at 1.7 and 2.6 times the measured."}, "notes": ["BoltzTraP2 interpolated the bands from 180 irreducible k-points. The sums over the Fermi surface are at 300 K, without spin–orbit coupling. The plasma frequency is Drude's, unscreened. All electrons are taken to have one mean free path λ, which isn't calculated. Correlations that make electrons heavier are left out."], "structure": {"cell": {"a": 3.964, "c": 14.067}, "sites": [["Pt", "2a", 0, 0, 0], ["Pt", "4e", 0, 0, 0.2504], ["Cu", "2b", 0, 0, 0.5], ["Zn", "8g", 0, 0.5, 0.1241]], "relaxed_in": "r²SCAN", "starting_structure": "a calculated one from the Alexandria database"}, "values": {"plasma_frequency_eV": 7.03, "rms_fermi_velocity_1e5_m_per_s": 10.9, "resistivity_times_mean_free_path_1e-16_ohm_m2": 11.1, "lowest_plasma_frequency_eV": 6.52, "highest_plasma_frequency_eV": 7.96, "resistivity_times_mean_free_path_along_best_axis_1e-16_ohm_m2": 8.84, "resistivity_times_mean_free_path_along_worst_axis_1e-16_ohm_m2": 12.7}, "ground_state": {"method": "r²SCAN", "program": "dft", "energy_above_hull_meV_per_atom": 6, "magnetic_order": "none"}, "notes_on_the_results": {"notes": ["The plasma frequency is 6.52 eV in the ab plane and 7.96 along c, with a root mean square of 7.03. On their own k-mesh, these sums have 0.22 states per eV and atom at the Fermi level.", "The resistivity times λ is 12.7 × 10⁻¹⁶ Ω m² in the ab plane and 8.84 along c, with a harmonic mean of 11.1."]}, "run_times": {"this_property": ["r²SCAN single point with band energies, 2 runs (8 atoms, 400 k-points): 16 s (bands at 87 k-points) and 23 s (bands at 180 k-points) on 4 vCPUs (AMD EPYC).", "r²SCAN single point with band energies (8 atoms, 400 k-points, bands at 320 k-points): 14 s on 16 vCPUs (AMD EPYC).", "BoltzTraP2, band interpolation and Boltzmann transport, 2 runs (8 atoms, 5 bands): 9 s (87 irreducible k-points) and 12 s (180 irreducible k-points) on 4 vCPUs (Intel Xeon).", "Together these used 7.7 vCPU-minutes."]}}